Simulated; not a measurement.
{"formula": "Mg2CoRhAs2", "space_group": "Ibam", "property": "relaxed structure and formation energy", "method": {"name": "r²SCAN", "program": "dft", "known_error": "On magnetic metals in our tests, it missed measured formation enthalpies by 0.08 eV per atom and volumes by 2% on average. Its competing phases and elements may have used any of our builds. Put on one zero, their energies agreed within 0.13 meV per atom in nine of ten, but about one magnetic run in fifty ended in another state."}, "notes": ["A learned potential took the relaxation's first steps, and DFT finished it. No distortion of lower symmetry was looked for, except any that an order of spins or orbitals brings, so the crystal may be unstable against one.", "The hull is built from a list of measured and predicted phases of these elements, in the same method. Most of those were relaxed by a learned potential and then loosely by DFT, which in a few left the potential's cell as it was.", "In our tests the cohesive energies of 22 transition metals missed by 0.4 eV per atom on average, and a compound carries its elements' errors in proportion.", "The states at the Fermi level are averaged over about 0.1 eV.", "Our list of phases has no other structure of this formula, so none was compared.", "r²SCAN puts the magnetic metals Cr, Fe and Co too low in energy beside many of their compounds, so one that has been made can seem unstable, most of all where that element is among its competing phases. In our tests, the formation energies of CoSb, Co₂P, Zr₂Co, HfCo₂, FeGe, FeSi and Cr₃Si lay about 0.1 to 0.2 eV per atom above measured ones, but those of Pt's alloys with Cr or Fe (CrPt₃, FePt, FePt₃ and Fe₃Pt) lay about as far below.", "r²SCAN can give a metal moments that are too large, or that the real one lacks, and can choose the wrong order."], "values": {"formation_energy_eV_per_atom": -0.512, "energy_above_hull_meV_per_atom": 102, "cohesive_energy_eV_per_atom": 3.73, "band_gap_eV": 0.0, "states_at_fermi_level_per_eV_per_atom": 0.39, "unenhanced_sommerfeld_coefficient_mJ_per_K2_per_mol_of_atoms": 0.93, "density_g_per_cm3": 6.15, "volume_Å3_per_atom": 16.22, "magnetic_order": "antiferromagnetic", "kind_of_order_is_decided_in_this_method": true, "net_moment_μB_per_formula_unit": 0.0, "dimensions_of_bonding": 3, "is_polar": false, "nearest_neighbours_Å": {"Co–As": 2.4, "Rh–As": 2.57, "Mg–As": 2.69}, "neighbours": {"Mg": "5 As at 2.69 to 2.97 Å, 2 Rh at 2.72 Å and 2 Co at 2.78 Å [1 more As at 3.34 Å]", "Co": "4 As at 2.40 Å, 4 Mg at 2.78 Å, 2 Co at 2.83 Å and 2 Rh at 2.86 Å [CoAs₄ tetrahedron, angles 106 to 115°]", "Rh": "4 As at 2.57 Å, 4 Mg at 2.72 Å, 2 Rh at 2.83 Å and 2 Co at 2.86 Å [RhAs₄ tetrahedron, angles 104 to 113°]", "As": "2 Co at 2.40 Å, 2 Rh at 2.57 Å and 5 Mg at 2.69 to 2.97 Å"}, "shortest_distances_of_other_pairs_Å": {"Mg–Mg": 3.62}, "lowest_mixture_of_other_formulas": [{"formula": "Mg3As2", "space_group": "Ia-3", "share_of_atoms": 0.417, "formation_energy_eV_per_atom": -0.794, "structure_is_from": "the Materials Project"}, {"formula": "Mg4Rh7As6", "space_group": "Im-3m", "share_of_atoms": 0.354, "formation_energy_eV_per_atom": -0.699, "structure_is_from": "the Materials Project"}, {"formula": "Co", "share_of_atoms": 0.167}, {"formula": "RhAs2", "space_group": "P2_1/c", "share_of_atoms": 0.062, "formation_energy_eV_per_atom": -0.568, "structure_is_from": "the Materials Project"}], "energy_above_that_mixture_meV_per_atom": 102}, "structure": {"cell": {"a": 5.713, "b": 12.037, "c": 5.66}, "sites": [["Mg", "8j", 0.2393, 0.3439, 0], ["Co", "4a", 0, 0, 0.25], ["Rh", "4b", 0.5, 0, 0.25], ["As", "8j", 0.2246, 0.1205, 0]], "relaxed_in": "r²SCAN", "before_relaxation": {"source": "a calculated one from the Alexandria database", "space_group": "Ibam", "cell": {"a": 5.734, "b": 12.163, "c": 5.697}, "sites": [["Mg", "8j", 0.2398, 0.3428, 0], ["Co", "4a", 0, 0, 0.25], ["Rh", "4b", 0.5, 0, 0.25], ["As", "8j", 0.2244, 0.1199, 0]]}}, "notes_on_the_results": {"notes": ["Through its 5 As, Mg shares edges with 8 Mg, 2 Co and 2 Rh, and corners with 4 Mg (Mg–As–Mg 161 to 163°), 6 Co and 6 Rh. Through its 4 As, Co shares edges with 4 Mg, 2 Co and 2 Rh, and corners with 12 Mg and 4 Rh. Through its 4 As, Rh shares edges with 4 Mg, 2 Co and 2 Rh, and corners with 12 Mg and 4 Co.", "The formation energy is relative to hcp Mg, ferromagnetic fcc Co (lower in r²SCAN than its usual form), fcc Rh and black As (not its usual form)."]}, "run_times": {"relaxation_and_ground_state": ["The learned potential PET-OMat, first guess at the structure, which DFT may not use (12 atoms): 12 s on 4 vCPUs (Intel Xeon).", "r²SCAN single point, 2 runs (12 atoms): 12 s (245 k-points, light settings) and 16 s (48 k-points, spin-polarised) on 4 vCPUs (AMD EPYC).", "r²SCAN single point, 13 runs (spin-polarised): from 9 s (12 atoms, 245 k-points, light settings) to 84 s (24 atoms, 128 k-points, light settings) on 16 vCPUs, summing to 7.1 min.", "r²SCAN relaxation, 2 runs (spin-polarised, 5 steps): 16 s (12 atoms, 200 k-points) and 41 s (24 atoms, 98 k-points) on 16 vCPUs (AMD EPYC).", "r²SCAN single point with band energies (24 atoms, 288 k-points, bands at 182 k-points, spin-polarised): 2.1 min on 16 vCPUs (AMD EPYC).", "Together these used 2.8 vCPU-hours."]}}